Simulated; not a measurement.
{"series": "Adatoms on Nb(100)", "what_changes": "the adatom", "about": "These values are gathered from the members' own records, and the series may have further members that aren't given here. A pair of members is compared in the methods that have both. The methods disagree on it if two put it in opposite orders, each by more than any stated margin, and it's otherwise too close to tell if one is within that margin. Signs are counted likewise. A percentage is null where the mean size is within the margin. Agreement between methods doesn't show that they're right.", "quantities": [{"quantity": "barrier for hopping, in the easiest direction, in eV", "methods_and_checks": ["Plane-wave PAW in the DFT code. Sites and paths were searched on a learned potential that was corrected to each member's first method, and were converged in every semilocal one, while any hybrid's values are single points. A barrier for hopping is the highest saddle on the lowest route that was found from the adatom's lowest site to a copy of it, less that site's energy. On flat faces, mostly of metals, r²SCAN+rVV10's barriers have a median error of 26% against 87 measurements, which misses our mark of 20%."], "members": [{"member": "H", "r²SCAN+rVV10": 0.275, "PBEsol": 0.207, "RPBE": 0.279}, {"member": "B", "note": "Its own record lists a doubt.", "r²SCAN+rVV10": 1.888, "PBEsol": 1.87, "RPBE": 1.79}, {"member": "C", "r²SCAN+rVV10": 1.896, "PBEsol": 1.941, "RPBE": 1.827}, {"member": "N", "note": "Its own record lists a doubt.", "r²SCAN+rVV10": 1.703, "PBEsol": 1.794, "RPBE": 1.577}, {"member": "O", "r²SCAN+rVV10": 0.665, "PBEsol": 0.623, "RPBE": 0.355}, {"member": "F", "r²SCAN+rVV10": 0.269, "PBEsol": 0.239, "RPBE": 0.136}, {"member": "Mg", "r²SCAN+rVV10": 0.471, "PBEsol": 0.471, "RPBE": 0.399}, {"member": "Al", "r²SCAN+rVV10": 1.216, "PBEsol": 1.149, "RPBE": 1.125}, {"member": "Si", "r²SCAN+rVV10": 1.98, "PBEsol": 1.845, "RPBE": 1.847}, {"member": "P", "note": "Its own record lists a doubt.", "r²SCAN+rVV10": 2.158, "PBEsol": 2.058, "RPBE": 2.018}, {"member": "S", "r²SCAN+rVV10": 1.485, "PBEsol": 1.517, "RPBE": 1.19}, {"member": "Ti", "note": "Its own record lists a doubt.", "r²SCAN+rVV10": 0.533, "PBEsol": 0.536, "RPBE": 0.514}, {"member": "V", "note": "Its own record lists a doubt.", "r²SCAN+rVV10": 0.776, "PBEsol": 0.847, "RPBE": 0.809}, {"member": "Cr", "note": "Its own record lists a doubt.", "PBEsol": 1.105, "RPBE": 1.063}, {"member": "Mn", "note": "Its own record lists a doubt.", "r²SCAN+rVV10": 0.86, "PBEsol": 1.115, "RPBE": 0.933}, {"member": "Fe", "note": "Its own record lists a doubt.", "r²SCAN+rVV10": 1.092, "PBEsol": 1.056, "RPBE": 1.061}, {"member": "Co", "r²SCAN+rVV10": 0.959, "PBEsol": 0.989, "RPBE": 1.06}, {"member": "Ni", "note": "Its own record lists a doubt.", "r²SCAN+rVV10": 0.963, "PBEsol": 0.998, "RPBE": 1.039}, {"member": "Cu", "r²SCAN+rVV10": 0.725, "PBEsol": 0.749, "RPBE": 0.541}, {"member": "Zn", "r²SCAN+rVV10": 0.694, "PBEsol": 0.679, "RPBE": 0.437}, {"member": "Ga", "r²SCAN+rVV10": 1.242, "PBEsol": 1.167, "RPBE": 1.03}, {"member": "Y", "note": "Its own record lists a doubt.", "r²SCAN+rVV10": 0.149, "PBEsol": 0.203, "RPBE": 0.237}, {"member": "Zr", "note": "Its own record lists a doubt.", "r²SCAN+rVV10": 0.41, "PBEsol": 0.479, "RPBE": 0.447}, {"member": "Nb", "r²SCAN+rVV10": 0.827, "PBEsol": 0.876, "RPBE": 0.847}, {"member": "Mo", "note": "Its own record lists a doubt.", "r²SCAN+rVV10": 1.215, "PBEsol": 1.233, "RPBE": 1.234}, {"member": "Ru", "note": "Its own record lists a doubt.", "r²SCAN+rVV10": 1.442, "PBEsol": 1.449, "RPBE": 1.486}, {"member": "Rh", "note": "Its own record lists a doubt.", "r²SCAN+rVV10": 1.367, "PBEsol": 1.362, "RPBE": 1.418}, {"member": "Pd", "r²SCAN+rVV10": 1.118, "PBEsol": 1.132, "RPBE": 0.929}, {"member": "Ag", "r²SCAN+rVV10": 0.532, "PBEsol": 0.557, "RPBE": 0.39}, {"member": "In", "r²SCAN+rVV10": 0.827, "PBEsol": 0.799, "RPBE": 0.664}, {"member": "Sn", "r²SCAN+rVV10": 1.499, "PBEsol": 1.405, "RPBE": 1.329}, {"member": "Sb", "r²SCAN+rVV10": 1.869, "PBEsol": 1.755, "RPBE": 1.738}, {"member": "Hf", "note": "Its own record lists a doubt.", "r²SCAN+rVV10": 0.387, "PBEsol": 0.483, "RPBE": 0.45}, {"member": "Ta", "r²SCAN+rVV10": 0.803, "PBEsol": 0.957, "RPBE": 0.925}, {"member": "W", "note": "Its own record lists a doubt.", "r²SCAN+rVV10": 1.317, "PBEsol": 1.395, "RPBE": 1.39}, {"member": "Re", "r²SCAN+rVV10": 1.528, "PBEsol": 1.553, "RPBE": 1.573}, {"member": "Os", "note": "Its own record lists a doubt.", "r²SCAN+rVV10": 1.53, "PBEsol": 1.541, "RPBE": 1.588}, {"member": "Ir", "note": "Its own record lists a doubt.", "r²SCAN+rVV10": 1.468, "PBEsol": 1.475, "RPBE": 1.53}, {"member": "Pt", "r²SCAN+rVV10": 1.357, "PBEsol": 1.355, "RPBE": 1.1}, {"member": "Au", "r²SCAN+rVV10": 0.636, "PBEsol": 0.658, "RPBE": 0.442}, {"member": "Pb", "r²SCAN+rVV10": 1.229, "PBEsol": 1.159, "RPBE": 1.046}, {"member": "Bi", "r²SCAN+rVV10": 1.695, "PBEsol": 1.591, "RPBE": 1.544}], "agreement": {"margin": 0.02, "all methods": {"on_each_member's_sign": {"agree": 42, "disagree": 0}, "on_each_pair's_order": {"agree": 777, "disagree": 49, "too_close_to_tell": 35}}, "RPBE against PBEsol": {"on_each_member's_sign": {"agree": 42, "disagree": 0}, "on_each_pair's_order": {"agree": 791, "disagree": 36, "too_close_to_tell": 34}, "mean_difference": -0.0723, "mean_absolute_difference_as_percent_of_the_mean_size": 8.4, "mean_absolute_difference_in_changes_between_members_as_percent_of_their_mean_size": 20.5}, "r²SCAN+rVV10 against PBEsol": {"on_each_member's_sign": {"agree": 41, "disagree": 0}, "on_each_pair's_order": {"agree": 782, "disagree": 15, "too_close_to_tell": 23}, "mean_difference": -0.00517, "mean_absolute_difference_as_percent_of_the_mean_size": 4.9, "mean_absolute_difference_in_changes_between_members_as_percent_of_their_mean_size": 13.8}}}, {"quantity": "adsorption energy, in eV", "methods_and_checks": ["Plane-wave PAW in the DFT code. Sites and paths were searched on a learned potential that was corrected to each member's first method, and were converged in every semilocal one, while any hybrid's values are single points. An adsorption energy is from the clean slab and the free atom, and is negative where the atom binds. Against 26 measured adsorption energies of metal atoms, nearly all on metals, r²SCAN+rVV10's median error is 26% (0.53 eV; always guessing the measured median gives 15%), and it binds too strongly in 21. That misses our mark of 10%."], "members": [{"member": "H", "r²SCAN+rVV10": -3.1, "PBEsol": -3.084, "RPBE": -2.866}, {"member": "B", "note": "Its own record lists a doubt.", "r²SCAN+rVV10": -7.543, "PBEsol": -7.836, "RPBE": -6.988}, {"member": "C", "r²SCAN+rVV10": -9.526, "PBEsol": -10.066, "RPBE": -9.005}, {"member": "N", "note": "Its own record lists a doubt.", "r²SCAN+rVV10": -8.414, "PBEsol": -9.023, "RPBE": -7.934}, {"member": "O", "r²SCAN+rVV10": -8.1, "PBEsol": -8.456, "RPBE": -7.32}, {"member": "F", "r²SCAN+rVV10": -5.983, "PBEsol": -6.165, "RPBE": -5.546}, {"member": "Mg", "r²SCAN+rVV10": -1.889, "PBEsol": -1.852, "RPBE": -1.352}, {"member": "Al", "r²SCAN+rVV10": -4.537, "PBEsol": -4.541, "RPBE": -3.843}, {"member": "Si", "r²SCAN+rVV10": -6.928, "PBEsol": -6.992, "RPBE": -6.157}, {"member": "P", "note": "Its own record lists a doubt.", "r²SCAN+rVV10": -7.374, "PBEsol": -7.556, "RPBE": -6.614}, {"member": "S", "r²SCAN+rVV10": -7.576, "PBEsol": -7.705, "RPBE": -6.676}, {"member": "Ti", "note": "Its own record lists a doubt.", "r²SCAN+rVV10": -4.577, "PBEsol": -5.637, "RPBE": -4.512}, {"member": "V", "note": "Its own record lists a doubt.", "r²SCAN+rVV10": -4.476, "PBEsol": -5.61, "RPBE": -4.447}, {"member": "Cr", "note": "Its own record lists a doubt.", "r²SCAN+rVV10": -3.024, "PBEsol": -4.303, "RPBE": -3.14}, {"member": "Mn", "note": "Its own record lists a doubt.", "r²SCAN+rVV10": -3.355, "PBEsol": -4.534, "RPBE": -3.196}, {"member": "Fe", "note": "Its own record lists a doubt.", "r²SCAN+rVV10": -4.672, "PBEsol": -5.755, "RPBE": -4.392}, {"member": "Co", "r²SCAN+rVV10": -4.873, "PBEsol": -5.994, "RPBE": -4.617}, {"member": "Ni", "note": "Its own record lists a doubt.", "r²SCAN+rVV10": -4.953, "PBEsol": -5.716, "RPBE": -4.53}, {"member": "Cu", "r²SCAN+rVV10": -3.906, "PBEsol": -3.943, "RPBE": -3.083}, {"member": "Zn", "r²SCAN+rVV10": -1.953, "PBEsol": -1.899, "RPBE": -1.114}, {"member": "Ga", "r²SCAN+rVV10": -4.333, "PBEsol": -4.32, "RPBE": -3.414}, {"member": "Y", "note": "Its own record lists a doubt.", "r²SCAN+rVV10": -4.276, "PBEsol": -4.681, "RPBE": -3.678}, {"member": "Zr", "note": "Its own record lists a doubt.", "r²SCAN+rVV10": -5.591, "PBEsol": -6.617, "RPBE": -5.352}, {"member": "Nb", "r²SCAN+rVV10": -6.331, "PBEsol": -7.407, "RPBE": -6.093}, {"member": "Mo", "note": "Its own record lists a doubt.", "r²SCAN+rVV10": -5.749, "PBEsol": -6.966, "RPBE": -5.593}, {"member": "Ru", "note": "Its own record lists a doubt.", "r²SCAN+rVV10": -7.421, "PBEsol": -8.443, "RPBE": -6.886}, {"member": "Rh", "note": "Its own record lists a doubt.", "r²SCAN+rVV10": -6.978, "PBEsol": -7.799, "RPBE": -6.352}, {"member": "Pd", "r²SCAN+rVV10": -5.417, "PBEsol": -5.451, "RPBE": -4.319}, {"member": "Ag", "r²SCAN+rVV10": -3.215, "PBEsol": -3.232, "RPBE": -2.404}, {"member": "In", "r²SCAN+rVV10": -3.58, "PBEsol": -3.585, "RPBE": -2.685}, {"member": "Sn", "r²SCAN+rVV10": -5.373, "PBEsol": -5.376, "RPBE": -4.425}, {"member": "Sb", "r²SCAN+rVV10": -5.742, "PBEsol": -5.823, "RPBE": -4.854}, {"member": "Hf", "note": "Its own record lists a doubt.", "r²SCAN+rVV10": -5.98, "PBEsol": -6.643, "RPBE": -5.344}, {"member": "Ta", "r²SCAN+rVV10": -7.404, "PBEsol": -8.264, "RPBE": -6.794}, {"member": "W", "note": "Its own record lists a doubt.", "r²SCAN+rVV10": -7.42, "PBEsol": -8.402, "RPBE": -6.997}, {"member": "Re", "r²SCAN+rVV10": -7.832, "PBEsol": -8.677, "RPBE": -7.114}, {"member": "Os", "note": "Its own record lists a doubt.", "r²SCAN+rVV10": -8.859, "PBEsol": -9.718, "RPBE": -8.11}, {"member": "Ir", "note": "Its own record lists a doubt.", "r²SCAN+rVV10": -8.737, "PBEsol": -9.438, "RPBE": -7.88}, {"member": "Pt", "r²SCAN+rVV10": -7.657, "PBEsol": -7.879, "RPBE": -6.583}, {"member": "Au", "r²SCAN+rVV10": -4.698, "PBEsol": -4.63, "RPBE": -3.641}, {"member": "Pb", "r²SCAN+rVV10": -4.678, "PBEsol": -4.76, "RPBE": -3.796}, {"member": "Bi", "r²SCAN+rVV10": -5.039, "PBEsol": -5.21, "RPBE": -4.249}], "agreement": {"margin": 0.02, "all methods": {"on_each_member's_sign": {"agree": 42, "disagree": 0}, "on_each_pair's_order": {"agree": 785, "disagree": 66, "too_close_to_tell": 10}}, "PBEsol against r²SCAN+rVV10": {"on_each_member's_sign": {"agree": 42, "disagree": 0}, "on_each_pair's_order": {"agree": 799, "disagree": 52, "too_close_to_tell": 10}, "mean_difference": -0.498, "mean_absolute_difference_as_percent_of_the_mean_size": 8.9, "mean_absolute_difference_in_changes_between_members_as_percent_of_their_mean_size": 23.7}, "RPBE against r²SCAN+rVV10": {"on_each_member's_sign": {"agree": 42, "disagree": 0}, "on_each_pair's_order": {"agree": 800, "disagree": 51, "too_close_to_tell": 10}, "mean_difference": 0.599, "mean_absolute_difference_as_percent_of_the_mean_size": 10.6, "mean_absolute_difference_in_changes_between_members_as_percent_of_their_mean_size": 15.8}}}, {"quantity": "barrier for exchange with a surface atom, in eV", "methods_and_checks": ["Plane-wave PAW in the DFT code. Sites and paths were searched on a learned potential that was corrected to each member's first method, and were converged in every semilocal one, while any hybrid's values are single points. In an exchange the adatom takes a surface atom's place, and that atom becomes the adatom. On flat faces, mostly of metals, r²SCAN+rVV10's barriers have a median error of 26% against 87 measurements, which misses our mark of 20%."], "members": [{"member": "Al", "r²SCAN+rVV10": 1.398, "PBEsol": 1.292, "RPBE": 1.272}, {"member": "Si", "r²SCAN+rVV10": 2.01, "PBEsol": 1.864, "RPBE": 1.861}, {"member": "Cr", "note": "Its own record lists a doubt.", "PBEsol": 1.699, "RPBE": 1.652}, {"member": "Mn", "note": "Its own record lists a doubt.", "PBEsol": 1.6}, {"member": "Fe", "note": "Its own record lists a doubt.", "RPBE": 1.582}, {"member": "Co", "r²SCAN+rVV10": 1.39, "PBEsol": 1.289, "RPBE": 1.386}, {"member": "Ni", "note": "Its own record lists a doubt.", "r²SCAN+rVV10": 1.182, "PBEsol": 1.134, "RPBE": 1.207}, {"member": "Cu", "r²SCAN+rVV10": 1.012, "PBEsol": 0.974, "RPBE": 1.038}, {"member": "Zn", "r²SCAN+rVV10": 1.056, "PBEsol": 1.025, "RPBE": 1.026}, {"member": "Ga", "r²SCAN+rVV10": 1.448, "PBEsol": 1.364, "RPBE": 1.327}, {"member": "Ru", "note": "Its own record lists a doubt.", "r²SCAN+rVV10": 1.746, "PBEsol": 1.677, "RPBE": 1.756}, {"member": "Rh", "note": "Its own record lists a doubt.", "r²SCAN+rVV10": 1.527, "PBEsol": 1.451, "RPBE": 1.565}, {"member": "Pd", "r²SCAN+rVV10": 1.359, "PBEsol": 1.244, "RPBE": 1.362}, {"member": "In", "r²SCAN+rVV10": 1.24, "PBEsol": 1.168, "RPBE": 1.144}, {"member": "Sn", "r²SCAN+rVV10": 1.643, "PBEsol": 1.513, "RPBE": 1.499}, {"member": "Sb", "r²SCAN+rVV10": 1.984, "PBEsol": 1.808, "RPBE": 1.839}, {"member": "W", "note": "Its own record lists a doubt.", "r²SCAN+rVV10": 1.823, "PBEsol": 1.836, "RPBE": 1.867}, {"member": "Re", "r²SCAN+rVV10": 1.871, "PBEsol": 1.822, "RPBE": 1.881}, {"member": "Os", "note": "Its own record lists a doubt.", "r²SCAN+rVV10": 1.689, "PBEsol": 1.642, "RPBE": 1.723}, {"member": "Ir", "note": "Its own record lists a doubt.", "r²SCAN+rVV10": 1.464, "PBEsol": 1.405, "RPBE": 1.507}, {"member": "Pt", "r²SCAN+rVV10": 1.32, "PBEsol": 1.221, "RPBE": 1.37}, {"member": "Au", "r²SCAN+rVV10": 1.177, "PBEsol": 1.077}, {"member": "Pb", "r²SCAN+rVV10": 1.552, "PBEsol": 1.431, "RPBE": 1.409}, {"member": "Bi", "r²SCAN+rVV10": 1.952, "PBEsol": 1.753, "RPBE": 1.79}], "agreement": {"margin": 0.02, "all methods": {"on_each_member's_sign": {"agree": 22, "disagree": 0}, "on_each_pair's_order": {"agree": 205, "disagree": 15, "too_close_to_tell": 10}}, "RPBE against PBEsol": {"on_each_member's_sign": {"agree": 21, "disagree": 0}, "on_each_pair's_order": {"agree": 190, "disagree": 10, "too_close_to_tell": 10}, "mean_difference": 0.0414, "mean_absolute_difference_as_percent_of_the_mean_size": 3.9, "mean_absolute_difference_in_changes_between_members_as_percent_of_their_mean_size": 20.6}, "r²SCAN+rVV10 against PBEsol": {"on_each_member's_sign": {"agree": 21, "disagree": 0}, "on_each_pair's_order": {"agree": 201, "disagree": 3, "too_close_to_tell": 6}, "mean_difference": 0.0882, "mean_absolute_difference_as_percent_of_the_mean_size": 6.3, "mean_absolute_difference_in_changes_between_members_as_percent_of_their_mean_size": 17.0}}}]}